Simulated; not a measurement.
{"material": "amorphous SiO₂/largely crystalline HfO₂ with an oxide layer of 75% La and 25% Ga", "family": "dipole layers between amorphous silica and largely crystalline hafnia", "design": {"dopant": "La", "codopant": "Ga", "share": 25}, "added_cations_1e14_per_cm2": {"Ga": 1.81, "La": 5.44}, "method": "Learned potentials made this structure. NEP89 quenched the two films, and PET-MAD relaxed them, and then, with every mass set to 25 u, melted the middle of the stack at 5000 K, held it at 3200 K for 4.5 ps, cooled it to 1400 K in 9 ps and then to 100 K, and relaxed it. r²SCAN at 500 eV (PAW, Γ point, dipole correction) then relaxed it for up to 12 steps, towards 0.12 eV/Å. Atoms tagged 0 stayed where the potentials put them, and those tagged 2 moved as one body. The undoped stacks' and crystalline oxides' values were calculated beforehand in the DFT code, with the same PAW files. A threshold shift is the vacuum step of a blank, which is the same stack with a layer of HfO₂, less this stack's.", "check_against_measurements": "This method missed its check: for six elements, differences between mean shifts were 0.32 V off, where 0.25 was allowed and predicting no change gives 0.44. That supports a large change's direction, and not its size. The other quantities are unchecked. No measured shift was compared for Ga.", "limits": "There is no silicon channel, gate metal or fixed charge, and the layer was put at the interface by hand. The potentials have no explicit long-range electrostatics. PET-MAD's energies favour large dipoles more than r²SCAN's do, so it probably exaggerates differences between layers. The slab's free faces can set its gap. The melt's height is fixed by an assumed volume for each oxide, which the added thickness mostly repeats.", "note": "This is one small glass. Its step scatters from glass to glass by 0.6 to 1.2 V, depending on the layer, so only the mean of many is a prediction. A state's shares are as the DFT code divides it among the atoms, and another division would give other shares.", "zero_of_the_shifts": "The blank only adds HfO₂ to HfO₂, which should shift nothing, yet its vacuum step lies 0.26 ± 0.05 V from that of the stack with no layer, for an unknown cause. So the zero of these shifts is unsure by about that much, and those from the blank were mostly more negative than the measured ones.", "threshold_shift_of_all_cells_V": {"mean": -0.557, "standard_error": 0.062, "cells": 128, "mean_from_the_stack_with_no_layer": -0.292}, "r2SCAN": {"vacuum_step_hafnia_less_silica_eV": -0.695, "slab_gap_eV": 4.143, "highest_filled_state_shares": {"Si": 0.0, "O": 0.96, "Hf": 0.04, "La": 0.0, "Ga": 0.0}, "lowest_empty_state_shares": {"Si": 0.06, "O": 0.47, "Hf": 0.12, "La": 0.34, "Ga": 0.02}, "threshold_shift_V": -0.157, "largest_force_left_eV_per_angstrom": 0.1, "dopants": {"Ga": {"effective_coordination_number": 4.07, "oxygen_bond_angstrom": 1.884, "share_of_its_oxygens_on_Si": 0.12, "share_of_its_oxygens_on_Hf": 0.88}, "La": {"effective_coordination_number": 4.89, "oxygen_bond_angstrom": 2.394, "share_of_its_oxygens_on_Si": 0.43, "share_of_its_oxygens_on_Hf": 0.73}}, "Si_O_Si_bridges": 41, "oxygens_on_one_Si": 14, "O_O_bonds": 0}, "structure_from_the_learned_potentials": {"cell_angstrom": [10.5, 10.5, 29.0], "elements": "Si O Si O O O O O O Si O O O O Si Si O Si O Si O O O O Si O Si Si O O Si O O Si Si Si O O O Si O Si O O O Si Si Si Si O O O O O O O O O O O Si Si O O Si O O Si O O O O O O O Hf Hf O O Hf O O O Hf O O Hf O Hf O O Hf O Hf O O Hf Hf O O Hf O O Hf O O O O Hf Hf Hf O O O O O Hf O Hf O O O O O O O O Hf Hf O O O Hf Hf Hf O O O O O O Hf Hf O O O La O La La La O O O Ga La O O La O Ga O O O", "tags": "00010100001101010001111001111001111101100101001000011001000111011110001111212111112121212121211111221211212122221112212222211211122122121222122211111111111111111111", "positions_angstrom": [[9.522, 5.212, 6.265], [1.116, 10.161, 7.475], [8.882, 2.516, 6.258], [0.641, 7.856, 12.792], [2.77, 6.05, 5.432], [3.076, 9.789, 14.208], [8.828, 3.955, 5.481], [6.67, 3.954, 8.831], [2.35, 8.626, 5.55], [1.227, 9.735, 5.886], [10.035, 7.128, 15.112], [0.487, 5.433, 11.733], [7.623, 1.512, 5.991], [4.675, 7.924, 10.227], [9.323, 7.994, 6.204], [3.157, 4.507, 9.002], [2.025, 3.406, 5.17], [4.542, 7.228, 8.715], [2.175, 1.933, 7.22], [3.783, 1.22, 10.809], [5.386, 4.769, 16.32], [0.473, 1.568, 9.2], [2.966, 2.286, 11.721], [5.944, 7.46, 7.897], [6.15, 8.318, 6.517], [3.377, 6.148, 14.665], [9.999, 8.27, 13.927], [9.812, 7.886, 9.324], [2.927, 0.712, 9.466], [8.635, 5.38, 7.632], [1.447, 2.0, 5.763], [7.026, 9.708, 10.365], [5.353, 1.743, 10.567], [4.231, 7.221, 11.66], [5.519, 3.338, 15.482], [10.268, 1.452, 10.654], [1.71, 0.561, 5.042], [4.131, 3.268, 9.254], [5.136, 5.993, 12.236], [3.375, 7.465, 6.0], [9.518, 6.581, 5.422], [0.253, 4.285, 10.579], [7.717, 8.217, 6.097], [4.094, 5.78, 9.367], [3.365, 7.484, 7.626], [2.111, 4.739, 6.146], [1.061, 6.967, 11.543], [8.258, 4.146, 8.608], [6.875, 0.624, 7.157], [3.033, 4.495, 7.442], [9.944, 7.774, 7.71], [7.02, 3.6, 18.403], [0.337, 0.348, 11.624], [5.924, 9.937, 6.609], [8.842, 2.826, 7.856], [8.678, 1.295, 10.324], [4.935, 7.755, 5.545], [0.576, 4.932, 6.644], [10.242, 9.147, 5.516], [0.744, 7.464, 10.048], [8.265, 10.361, 9.627], [5.63, 2.66, 9.223], [5.98, 1.523, 8.149], [9.604, 9.438, 9.739], [4.418, 9.831, 13.27], [8.638, 7.038, 9.994], [0.154, 2.89, 11.405], [1.67, 0.915, 8.373], [10.326, 1.927, 5.886], [8.086, 10.448, 8.002], [1.714, 4.393, 9.771], [2.686, 6.756, 11.684], [8.58, 8.324, 13.214], [6.813, 7.011, 15.222], [1.488, 4.71, 23.953], [10.219, 10.205, 16.576], [8.494, 6.155, 22.423], [10.363, 0.222, 18.495], [8.391, 8.886, 19.736], [8.416, 6.844, 16.473], [4.34, 2.321, 15.816], [1.499, 4.018, 19.994], [6.737, 2.32, 21.947], [10.368, 5.178, 19.543], [1.482, 2.267, 23.89], [2.699, 9.139, 19.256], [3.237, 3.563, 23.529], [1.462, 6.606, 20.195], [6.738, 3.57, 23.534], [9.76, 3.314, 18.719], [4.992, 9.961, 23.95], [2.888, 2.696, 19.928], [10.235, 7.562, 21.932], [4.317, 10.341, 18.762], [8.633, 6.072, 20.322], [1.379, 8.714, 16.738], [8.471, 3.169, 17.043], [6.538, 2.102, 19.707], [6.742, 10.29, 22.136], [8.494, 9.967, 23.947], [5.39, 5.157, 18.415], [3.242, 5.034, 22.138], [1.394, 1.24, 20.357], [7.013, 7.612, 19.83], [10.238, 10.289, 22.126], [4.715, 8.26, 12.835], [3.236, 2.312, 21.942], [10.174, 6.442, 18.0], [4.992, 0.904, 22.427], [10.241, 8.816, 23.516], [1.489, 0.901, 22.415], [10.23, 2.316, 21.936], [6.896, 2.572, 15.742], [5.166, 6.217, 20.256], [5.248, 8.671, 19.492], [8.49, 2.274, 23.899], [4.992, 6.152, 22.426], [5.709, 10.387, 13.982], [3.243, 8.815, 23.52], [6.752, 7.568, 21.941], [3.245, 7.561, 21.937], [3.243, 10.286, 22.129], [4.986, 4.713, 23.958], [3.687, 6.286, 18.078], [4.826, 1.086, 20.351], [1.491, 7.519, 23.885], [6.962, 6.544, 18.074], [2.465, 2.517, 16.43], [5.294, 6.011, 14.468], [8.501, 7.524, 23.898], [6.74, 5.04, 22.144], [3.079, 1.594, 18.219], [8.489, 0.908, 22.421], [1.49, 6.147, 22.419], [3.427, 7.379, 19.757], [4.984, 2.27, 23.903], [2.01, 3.033, 14.42], [4.996, 7.52, 23.896], [8.491, 4.718, 23.954], [10.24, 5.034, 22.133], [4.734, 3.575, 19.48], [6.746, 8.817, 23.526], [10.237, 3.564, 23.525], [1.492, 9.961, 23.94], [5.307, 4.012, 13.992], [4.371, 9.831, 16.794], [0.101, 8.733, 19.746], [9.318, 4.372, 9.85], [7.272, 7.869, 11.542], [1.628, 6.308, 16.404], [1.427, 0.905, 13.418], [1.745, 4.16, 17.103], [10.433, 9.733, 14.488], [1.546, 0.768, 15.978], [10.166, 1.698, 19.692], [3.018, 4.233, 12.888], [3.886, 10.457, 11.856], [8.744, 4.858, 16.194], [6.72, 0.044, 16.041], [9.068, 1.342, 16.334], [2.725, 9.73, 16.051], [8.611, 8.947, 16.66], [8.387, 1.371, 20.258], [6.208, 0.788, 18.232]]}, "structure_after_r2SCAN": {"cell_angstrom": [10.5, 10.5, 29.0], "elements": "Si O Si O O O O O O Si O O O O Si Si O Si O Si O O O O Si O Si Si O O Si O O Si Si Si O O O Si O Si O O O Si Si Si Si O O O O O O O O O O O Si Si O O Si O O Si O O O O O O O Hf Hf O O Hf O O O Hf O O Hf O Hf O O Hf O Hf O O Hf Hf O O Hf O O Hf O O O O Hf Hf Hf O O O O O Hf O Hf O O O O O O O O Hf Hf O O O Hf Hf Hf O O O O O O Hf Hf O O O La O La La La O O O Ga La O O La O Ga O O O", "tags": "00010100001101010001111001111001111101100101001000011001000111011110001111212111112121212121211111221211212122221112212222211211122122121222122211111111111111111111", "positions_angstrom": [[9.522, 5.212, 6.265], [1.116, 10.161, 7.475], [8.882, 2.516, 6.258], [0.685, 7.925, 12.701], [2.77, 6.05, 5.432], [3.094, 9.852, 14.182], [8.828, 3.955, 5.481], [6.67, 3.954, 8.831], [2.35, 8.626, 5.55], [1.227, 9.735, 5.886], [10.075, 7.262, 14.992], [0.496, 5.451, 11.712], [7.623, 1.512, 5.991], [4.63, 7.987, 10.178], [9.323, 7.994, 6.204], [3.164, 4.507, 8.998], [2.025, 3.406, 5.17], [4.542, 7.228, 8.715], [2.175, 1.933, 7.22], [3.779, 1.246, 10.768], [5.44, 4.91, 16.187], [0.476, 1.593, 9.178], [2.966, 2.346, 11.632], [5.944, 7.46, 7.897], [6.15, 8.318, 6.517], [3.395, 6.21, 14.541], [10.058, 8.4, 13.818], [9.794, 7.874, 9.324], [2.939, 0.706, 9.432], [8.635, 5.38, 7.632], [1.447, 2.0, 5.763], [6.985, 9.723, 10.334], [5.358, 1.753, 10.56], [4.222, 7.28, 11.612], [5.589, 3.485, 15.348], [10.266, 1.455, 10.629], [1.71, 0.561, 5.042], [4.139, 3.267, 9.225], [5.172, 6.073, 12.142], [3.375, 7.465, 6.0], [9.518, 6.581, 5.422], [0.259, 4.283, 10.581], [7.717, 8.217, 6.097], [4.116, 5.776, 9.358], [3.365, 7.484, 7.626], [2.111, 4.739, 6.146], [1.072, 6.982, 11.488], [8.258, 4.146, 8.608], [6.875, 0.624, 7.157], [3.033, 4.495, 7.442], [9.944, 7.774, 7.71], [7.105, 3.796, 18.254], [0.359, 0.34, 11.566], [5.924, 9.937, 6.609], [8.842, 2.826, 7.856], [8.678, 1.29, 10.308], [4.935, 7.755, 5.545], [0.576, 4.932, 6.644], [10.242, 9.147, 5.516], [0.749, 7.45, 9.985], [8.249, 10.357, 9.627], [5.636, 2.662, 9.218], [5.98, 1.523, 8.149], [9.57, 9.418, 9.745], [4.408, 9.888, 13.222], [8.637, 7.015, 10.006], [0.142, 2.886, 11.397], [1.67, 0.915, 8.373], [10.326, 1.927, 5.886], [8.086, 10.448, 8.002], [1.728, 4.395, 9.774], [2.697, 6.765, 11.617], [8.641, 8.501, 13.108], [6.852, 7.16, 15.069], [1.576, 4.934, 23.797], [10.235, 10.383, 16.445], [8.581, 6.379, 22.267], [10.416, 0.413, 18.351], [8.467, 9.072, 19.544], [8.45, 7.014, 16.335], [4.413, 2.459, 15.664], [1.579, 4.228, 19.878], [6.824, 2.543, 21.791], [10.434, 5.366, 19.431], [1.569, 2.49, 23.735], [2.78, 9.343, 19.122], [3.324, 3.786, 23.374], [1.556, 6.811, 20.03], [6.826, 3.793, 23.378], [9.851, 3.516, 18.559], [5.079, 10.184, 23.794], [2.961, 2.91, 19.777], [10.322, 7.786, 21.776], [4.391, 10.541, 18.641], [8.695, 6.276, 20.172], [1.382, 8.852, 16.691], [8.552, 3.349, 16.893], [6.612, 2.307, 19.55], [6.829, 10.513, 21.981], [8.581, 10.191, 23.792], [5.467, 5.348, 18.279], [3.329, 5.257, 21.982], [1.477, 1.456, 20.197], [7.091, 7.813, 19.681], [10.325, 10.512, 21.97], [4.691, 8.312, 12.792], [3.323, 2.536, 21.786], [10.234, 6.601, 17.87], [5.079, 1.128, 22.272], [10.328, 9.04, 23.36], [1.576, 1.124, 22.259], [10.317, 2.54, 21.78], [6.974, 2.737, 15.61], [5.247, 6.406, 20.103], [5.32, 8.862, 19.356], [8.577, 2.498, 23.743], [5.079, 6.375, 22.27], [5.722, 10.471, 13.852], [3.33, 9.038, 23.364], [6.839, 7.791, 21.785], [3.332, 7.784, 21.781], [3.33, 10.509, 21.973], [5.073, 4.936, 23.802], [3.772, 6.49, 17.924], [4.907, 1.294, 20.204], [1.578, 7.743, 23.729], [7.025, 6.736, 17.924], [2.538, 2.652, 16.295], [5.323, 6.141, 14.374], [8.588, 7.747, 23.742], [6.828, 5.264, 21.988], [3.166, 1.776, 18.082], [8.576, 1.132, 22.265], [1.578, 6.37, 22.263], [3.52, 7.583, 19.604], [5.071, 2.493, 23.748], [2.038, 3.136, 14.304], [5.084, 7.744, 23.74], [8.578, 4.941, 23.799], [10.327, 5.258, 21.978], [4.819, 3.772, 19.341], [6.834, 9.041, 23.37], [10.324, 3.787, 23.37], [1.579, 10.184, 23.784], [5.389, 4.148, 13.856], [4.423, 9.987, 16.688], [0.195, 8.902, 19.564], [9.329, 4.359, 9.839], [7.274, 7.902, 11.554], [1.679, 6.455, 16.308], [1.48, 0.997, 13.322], [1.871, 4.296, 16.995], [10.513, 9.854, 14.38], [1.595, 0.907, 15.89], [10.248, 1.898, 19.532], [3.083, 4.315, 12.795], [3.818, 10.493, 11.824], [8.784, 5.034, 16.054], [6.754, 0.231, 15.9], [9.159, 1.53, 16.157], [2.741, 9.865, 16.024], [8.625, 9.127, 16.486], [8.469, 1.596, 20.095], [6.271, 0.995, 18.079]]}, "run_times": ["melt and quench of 2 cells with the learned potential PET-MAD, 64 runs (164 atoms): 2,234 to 7,259 s each on 4 vCPUs (AMD EPYC, Intel Xeon).", "r²SCAN relaxation, 128 runs (164 atoms): 120 to 1,363 s each on 16 vCPUs (AMD EPYC, Intel Xeon).", "HSE06 single point, 4 runs (164 atoms): 431 to 812 s each on 16 vCPUs (AMD EPYC, Intel Xeon)."]}